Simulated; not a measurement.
{"formula": "CsRb2CoCl5", "space_group": "I4/mcm", "property": "magnetic ground state among collinear orders", "method": {"name": "r²SCAN+U+rVV10 (U = 2.3 eV on Co)", "program": "dft", "known_error": "On oxides and halides with a U in our tests, it told rightly whether a magnet has a net moment or is an antiferromagnet in 158 of 184, missed measured ordered moments by 0.3 μB on average, and gave an order to 10 of 11 that really have none. Its competing phases and elements may have used any of our builds. Put on one zero, their energies agreed within 0.13 meV per atom in nine of ten, but about one magnetic run in fifty ended in another state."}, "notes": ["The moments are spins alone, and a site's is that within a sphere whose radius is about 0.4 of its atom's shortest bond.", "A label such as Cl2 counts that element's sites, in the structure's order.", "In our tests on five chlorides and bromides, the gap in r²SCAN with a U was up to 1.5 eV too narrow."], "caution": "Some of these results are doubtful; see the notes after them.", "structure": {"cell": {"a": 8.762, "c": 14.239}, "sites": [["Cs", "4a", 0, 0, 0.25], ["Rb", "8h", 0.1616, 0.6616, 0], ["Co", "4b", 0, 0.5, 0.25], ["Cl", "4c", 0, 0, 0], ["Cl", "16l", 0.1434, 0.6434, 0.349]], "relaxed_in": "r²SCAN+U+rVV10 (U = 2.3 eV on Co)", "starting_structure": "a calculated one from the Alexandria database"}, "values": {"magnetic_order": "antiferromagnetic", "kind_of_order_is_decided_in_this_method": false, "net_moment_μB_per_formula_unit": 0.0, "site_moments_μB": {"Co": [2.57, -2.57], "Cl2": [0.05, -0.05]}, "list_of_orders": [{"order": "the ground state's order (spins opposed in all of the Co–Co pairs at 6.20 Å and all at 7.12 Å)", "energy_meV_per_magnetic_atom": -0.1}, {"order": "spins opposed in half of the Co–Co pairs at 6.20 Å and all at 7.12 Å", "energy_meV_per_magnetic_atom": -0.1}, {"order": "spins opposed in none of the Co–Co pairs at 6.20 Å and all at 7.12 Å", "energy_meV_per_magnetic_atom": -0.1}, {"order": "spins opposed in half of the Co–Co pairs at 6.20 Å and half at 7.12 Å", "energy_meV_per_magnetic_atom": -0.1}, {"order": "parallel spins", "energy_meV_per_magnetic_atom": 0}]}, "ground_state": {"method": "r²SCAN+U+rVV10", "program": "dft", "energy_above_hull_meV_per_atom": 0}, "notes_on_the_results": {"notes": ["By their coarse meshes of k-points, the list's energies can be several meV off.", "The lowest orders that were compared lie within 1 meV per magnetic atom of each other, so in this method the crystal would order only below about 10 K, if at all, unless other pairs of spins couple more strongly.", "The magnetic order is undecided, since the lowest states are too close to rank with confidence. One of them has a net moment of 3.0 μB per formula unit, and the values are for another. Spins are opposed in all of the Co–Co pairs at 6.20 Å and in all at 7.12 Å. The spins form alternating (101) layers, 3.7 Å apart. With its spins parallel, the net moment is 3.00 μB per formula unit, which counts the spin outside the spheres too.", "This is the lowest state found from eight collinear starts. The list's distances and energies, per Co, are from rougher runs with fewer k-points, on the structure relaxed from parallel spins. With the full k-points, and relaxed only where that promised a gain, this state lies 0.1 meV per Co below parallel spins. Relaxing this order promised next to no gain, so its structure is the one to which the parallel start relaxed. The gap depends on the order: in r²SCAN+U+rVV10 and on the same k-points, another state, with a net moment of 3.0 μB per formula unit, has a gap that is 0.11 eV narrower. The list leaves out further states, from 0.0 up.", "The electrons with a U may settle in several states, and this is the lowest that a search found in this cell."]}}